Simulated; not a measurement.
{"material": "A free film of cubic (fluorite, Fm-3m) CeO2 with (111) faces, 5 layers of cations thick, at its crystal's own lattice, with 5 × (H2O taken up) on each face of the cell", "series": ["A free film of cubic (fluorite, Fm-3m) CeO2 with (111) faces, 5 layers of cations thick, at its crystal's own lattice, with both faces ended alike. What changes is the ending.", "A free film of cubic (fluorite, Fm-3m) CeO2 with (111) faces, 5 layers of cations thick, at its crystal's own lattice, with n × (H2O taken up) on each face of the cell. What changes is the number n."], "method": "Plane-wave PAW DFT in VASP 6.6.1, with static nuclei and a 600 eV cutoff, on a neutral periodic film of Ce20O50H20 with 14 Å of vacuum and a dipole correction. It was cut from the crystal's r²SCAN+rVV10 structure (indexed on a cell of 5.427, 5.427 and 5.427 Å at 90.0°, 90.0° and 90.0°), with a face of 7.675 × 7.675 Å at 60.0°. Energies are on a 1×2 k-mesh that is shifted off Γ. Levels are on a 2×2 one with Γ, which can miss a band's edge, and so are HSE06's energies, as differences from r²SCAN+rVV10's. One-shot HSE06 is HSE06's energy and levels on r²SCAN+rVV10's orbitals, without self-consistency. There is no vibrational energy, substrate or electrode. The learned potential PET-MAD, with an electrostatic term of ours, relaxed 1087 arrangements of a face on 1 cut of the crystal, with the inside held, and then 48 whole films. With its steps, r²SCAN+rVV10 relaxed 6 structures, and this is the lowest that keeps the phase. The others ended +0.03, +0.05, +0.21, +0.22 and +0.23 eV from it. No larger cell was searched, and no other phase unless the film fell into it. Every atom was free, with no symmetry. The other functionals' values are single points on that structure and on its crystal's. By our own marks, a film keeps its phase if at most a twentieth of its middle layers' bonds break, as few are new, and as vectors they lie within 0.35 Å of the crystal's on average. A bond that moves by over 1.2 Å counts as broken.", "known_errors": ["r²SCAN+rVV10's adsorption energies of water, with no vibrations, against 10 heats measured on oxides' powders: 39% off on average (our mark is 25%), and 10 are too large in size; the changes between them are 59% off (mark 50%), and 26 of 33 go the right way. This missed our marks.", "r²SCAN+rVV10's adsorption energies of water and ammonia, with no vibrations, against 6 from thermal desorption off single faces of TiO2 and MgO: 24% off on average (our mark is 25%), and 5 are too large in size; the changes between them are 40% off (mark 50%), and 6 of 6 go the right way. This met our marks.", "r²SCAN+rVV10's surface energies with water, against 7 measured on powders: 62% off on average (our mark is 25%), and 0 are too large in size; the changes between them are 92% off (mark 50%), and 13 of 17 go the right way. This missed our marks.", "The crystals' ionisation energies in HSE06, one-shot or self-consistent, against 9 from photoemission on oxides and GaN: 7% off on average (our mark is 10%), and 3 are too large in size; the changes between them are 71% off (mark 50%), and 24 of 27 go the right way. This missed our marks.", "A search with twice the effort, from another seed, found a lower form, by over 0.02 J/m², in 3 of 34 films with an ending or moved ions that keep their phase. The largest gain was 0.09 J/m², or 8% of their mean surface energy.", "The records give the forms so found, but a film with no such start may have missed as much.", "With hydrogen on the faces, the levels depend on which of several nearly tied arrangements is lowest. In 33 of our first 94 watered films with several forms, those within 0.1 eV of each other differed by over 0.5 eV in the vacuum's step, and by up to 1.9 eV, or 30% of an ionisation energy.", "In PBEsol, Quantum ESPRESSO's energies for each area differ from VASP's by 1.1% on average, in 82 of our bare films.", "On average over the 20 of our bare CeO2 films that had both, one-shot HSE06 differs from self-consistent HSE06 by 1.1% in the energy for each area, -0.05 eV (-0.7%) in the ionisation energy and +1.02 eV (+32.1%) in the gap."], "doubts": ["Some of these results are doubtful; see the notes after them."], "thickness_at_the_crystal's_density_nm": 1.57, "r²SCAN+rVV10_phase": "Of the 64 bonds that its middle has as cut, it has broken 0, and it has made 0 new. As vectors they lie 0.03 Å from the crystal's. The coordination there is 8.0. So it keeps its phase.", "energies": {"about": "The film's energy over that of its crystal and the gases, for the area of its two faces, so it's their mean. The cell takes up 10 H2O, as free molecules at 0 K.", "surface_energy_J_per_m2": {"r²SCAN+rVV10": -0.297, "r²SCAN": -0.309, "PBEsol": -0.369, "LDA": -0.722, "one-shot HSE06": -0.18}, "the_compound's_usual_phase": "cubic (fluorite, Fm-3m)", "the_film's_energy_over_that_phase's_crystal_and_the_gases_meV_per_cation": {"r²SCAN+rVV10": -94.7, "r²SCAN": -98.4, "PBEsol": -117.5, "LDA": -229.7, "one-shot HSE06": -57.3}, "coverage": "9.80 × (H2O taken up) per nm²", "energy_of_the_change_from_the_bare_film_eV": {"for": "each (H2O taken up)", "r²SCAN+rVV10": -0.861, "r²SCAN": -0.733, "PBEsol": -0.761, "LDA": -1.108, "one-shot HSE06": -0.626, "methods_agree_on_the_sign": "yes"}}, "r²SCAN+rVV10_stress": {"about": "The film's stress beyond its crystal's, as the mean of its two faces. It's positive where a face would shrink, and x is along the cell's first axis.", "surface_stress_N_per_m": {"xx": 0.41, "yy": 0.58, "xy": 0.16}}, "levels_eV": {"the_top's_vacuum_over_the_bottom's": {"r²SCAN+rVV10": 0.0, "r²SCAN": 0.0, "PBEsol": 0.0, "LDA": 0.0}, "about_the_edges": "Against the vacuum beside each face. The film's own edges are its last filled and first empty levels, wherever in the film they lie. The crystal's edges are those of the bulk, placed by the mean potential at the middle layers' cations, so they leave out surface states and confinement.", "the_film's_own_edges": {"r²SCAN+rVV10": {"top": {"ionisation_energy": 6.2, "electron_affinity": 4.1}, "bottom": {"ionisation_energy": 6.2, "electron_affinity": 4.1}, "gap": 2.1}, "one-shot HSE06": {"top": {"ionisation_energy": 6.79, "electron_affinity": 2.37}, "bottom": {"ionisation_energy": 6.79, "electron_affinity": 2.37}, "gap": 4.43}}, "the_crystal's_edges": {"r²SCAN+rVV10": {"top": {"ionisation_energy": 6.28, "electron_affinity": 4.11}, "bottom": {"ionisation_energy": 6.28, "electron_affinity": 4.11}, "gap": 2.18}, "one-shot HSE06": {"top": {"ionisation_energy": 6.83, "electron_affinity": 2.38}, "bottom": {"ionisation_energy": 6.83, "electron_affinity": 2.39}, "gap": 4.44}}, "change_in_the_crystal's_ionisation_energy_from_the_bare_film_as_the_faces'_mean": {"r²SCAN+rVV10": -0.39, "one-shot HSE06": -0.38, "methods_agree_on_the_sign": "yes"}}, "r²SCAN+rVV10_structure": {"about": "Coordinations are Hoppe's effective ones, with their weighted bond lengths. An anion's charge is Bader's, with its hydrogens'. A face's anions are those down to 1.2 Å under its outer layer of cations.", "space_group_within_0.05_A": "C2", "its_cut_leaves_two_like_faces": true, "the_crystal": {"coordination": 8.0, "bond_A": 2.35, "bader_charge_e": 2.39, "anions": ["8 O on 4 cations at 2.35 Å, -1.19 e"]}, "layers_of_cations_from_the_top": {"coordination": [7.2, 8.0, 8.0, 8.0, 7.2], "bond_A": [2.334, 2.349, 2.35, 2.349, 2.334], "bader_charge_e": [2.4, 2.39, 2.39, 2.39, 2.4]}, "spacings_between_them_A": [3.125, 3.134, 3.134, 3.125], "their_changes_from_the_crystal's_percent": [-0.3, 0.0, 0.0, -0.3], "each_face's_anions_and_any_foreign_ones_inside": {"top": ["3 O on 3 cations at 2.28 Å, -1.15 e", "4 O on 4 cations at 2.35 Å, -1.18 e", "1 OH on 1 cation at 2.47 Å, -0.69 e", "1 OH on 3 cations at 2.53 Å, -0.68 e", "1 OH2 on 0 cations, -0.03 e", "3 OH2 on 1 cation at 2.66 Å, -0.01 e"], "bottom": ["3 O on 3 cations at 2.28 Å, -1.15 e", "4 O on 4 cations at 2.35 Å, -1.18 e", "1 OH on 1 cation at 2.47 Å, -0.69 e", "1 OH on 3 cations at 2.53 Å, -0.68 e", "1 OH2 on 0 cations, -0.02 e", "3 OH2 on 1 cation at 2.66 Å, -0.01 e"]}, "cell_A": [[7.675, 0.0, 0.0], [3.837, 6.646, 0.0], [0.0, 0.0, 33.7]], "fractional_positions": {"H": "0.9145 0.1752 0.7926; 0.3208 0.3620 0.7791; 0.2574 0.8393 0.7786; 0.9074 0.8393 0.7786; 0.6325 0.5393 0.7652; 0.8323 0.5393 0.7652; 0.3328 0.6203 0.7610; 0.0511 0.6203 0.7610; 0.9863 0.0317 0.7570; 0.5130 0.9780 0.7471; 0.4920 0.4887 0.2529; 0.0186 0.0160 0.2430; 0.6722 0.9512 0.2390; 0.9540 0.6693 0.2390; 0.1727 0.3694 0.2348; 0.3725 0.1698 0.2348; 0.0976 0.7448 0.2214; 0.7475 0.0948 0.2214; 0.6838 0.6814 0.2209; 0.0903 0.0877 0.2074", "O": "0.9857 0.0327 0.7867; 0.7775 0.4492 0.7624; 0.3607 0.7376 0.7615; 0.9059 0.7376 0.7615; 0.2766 0.4511 0.7566; 0.5008 0.0025 0.7189; 0.9974 0.0095 0.7089; 0.9997 0.4938 0.6994; 0.5106 0.4939 0.6993; 0.1640 0.6760 0.6629; 0.6648 0.1479 0.6625; 0.1914 0.1480 0.6625; 0.6548 0.6948 0.6622; 0.8351 0.3338 0.6185; 0.3326 0.3392 0.6166; 0.3343 0.8280 0.6151; 0.8418 0.8283 0.6150; 0.5011 0.0010 0.5705; 0.0003 0.0047 0.5697; 0.0020 0.4948 0.5694; 0.5071 0.4955 0.5694; 0.1683 0.6663 0.5235; 0.6685 0.6685 0.5233; 0.6687 0.1635 0.5232; 0.1715 0.1644 0.5228; 0.8336 0.3334 0.4771; 0.3364 0.8297 0.4768; 0.3367 0.3345 0.4766; 0.8368 0.8321 0.4765; 0.4980 0.0002 0.4306; 0.0031 0.4944 0.4305; 0.0047 0.0026 0.4303; 0.5039 0.4997 0.4295; 0.1632 0.6677 0.3850; 0.6707 0.1600 0.3849; 0.6723 0.6695 0.3834; 0.1699 0.1666 0.3815; 0.3501 0.3474 0.3378; 0.8136 0.3373 0.3375; 0.3402 0.8104 0.3375; 0.8409 0.8378 0.3371; 0.4943 0.0024 0.3006; 0.0052 0.4914 0.3006; 0.0075 0.0048 0.2911; 0.5042 0.5011 0.2811; 0.7285 0.7256 0.2434; 0.0992 0.6414 0.2385; 0.6442 0.0964 0.2385; 0.2275 0.2245 0.2375; 0.0190 0.0166 0.2133", "Ce": "0.3311 0.3420 0.6867; 0.8357 0.3327 0.6854; 0.8424 0.8288 0.6854; 0.3331 0.8287 0.6854; 0.1711 0.1649 0.5933; 0.6684 0.1648 0.5932; 0.6684 0.6676 0.5931; 0.1693 0.6656 0.5924; 0.5031 0.4988 0.5001; 0.0026 0.4981 0.5000; 0.0026 0.0000 0.5000; 0.5020 0.9994 0.4998; 0.8357 0.8325 0.4076; 0.3366 0.3336 0.4069; 0.3366 0.8308 0.4067; 0.8339 0.3336 0.4067; 0.6719 0.1597 0.3146; 0.1626 0.6690 0.3146; 0.1692 0.1664 0.3145; 0.6738 0.6710 0.3133"}}, "notes_on_the_results": {"doubts": ["Some of its molecules are on no cation, and can turn at little cost, so its levels and the vacuum's step are those of just one of many nearly tied arrangements."]}, "run_times": ["a crystal's r²SCAN+rVV10 relaxation in VASP, with steps from PET-MAD (12 atoms): 352 s on 16 vCPUs (AMD EPYC).", "a search of the faces with the learned potential PET-MAD, 5 runs (60 to 90 atoms): 250 to 1,430 s each on 16 vCPUs (Intel Xeon).", "a film's r²SCAN+rVV10 relaxation in VASP, with steps from PET-MAD (60 atoms): 969 s on 16 vCPUs (AMD EPYC).", "a film's r²SCAN+rVV10 relaxation in VASP, with steps from PET-MAD, 6 runs (90 atoms): 808 to 1,954 s each on 32 vCPUs (AMD EPYC, Intel Xeon).", "relaxations with the learned potential PET-MAD, 3 runs (60 to 90 atoms): 48 to 90 s each on 8 vCPUs (AMD EPYC, Intel Xeon).", "a film's single points in VASP, in r²SCAN+rVV10, r²SCAN, PBEsol and the LDA, with Bader's charges by critic2 (90 atoms): 2,193 s on 32 vCPUs (AMD EPYC).", "a film's one-shot HSE06 single point in VASP, after one in r²SCAN+rVV10 (90 atoms): 1,962 s on 32 vCPUs (AMD EPYC).", "a crystal's single points in VASP, in r²SCAN+rVV10, r²SCAN, PBEsol and the LDA, with Bader's charges by critic2 (12 atoms): 293 s on 8 vCPUs (AMD EPYC).", "a crystal's one-shot HSE06 single point in VASP, after one in r²SCAN+rVV10, 2 runs (12 atoms): 158 to 284 s each on 8 vCPUs (AMD EPYC).", "a crystal's single points in VASP, in r²SCAN+rVV10, r²SCAN, PBEsol and the LDA, with Bader's charges by critic2 (12 atoms): 230 s on 16 vCPUs (AMD EPYC).", "a film's single points in VASP, in r²SCAN+rVV10, r²SCAN, PBEsol and the LDA, with Bader's charges by critic2 (60 atoms): 1,842 s on 16 vCPUs (Intel Xeon).", "a film's one-shot HSE06 single point in VASP, after one in r²SCAN+rVV10 (60 atoms): 2,303 s on 16 vCPUs (Intel Xeon).", "a molecule's r²SCAN+rVV10 relaxation in VASP, and its single points in the other functionals (3 atoms): 457 s on 16 vCPUs (AMD EPYC)."]}